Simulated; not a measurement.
{"formula": "Ni6Co3S8", "space_group": "Imm2", "property": "electric field gradients and quadrupole couplings", "method": {"name": "r²SCAN", "program": "our DFT code", "known_error": "In our tests on 74 crystals, none a known magnet or with a U, 83 quadrupole couplings lay typically 10% from the measured ones, but small ones can be far off, and in four salts with nearly degenerate d orbitals Fe's Mössbauer splittings were mostly 1.6 to 3 times too large."}, "notes": ["The gradients are for atoms at rest. Vzz is the tensor's principal value of largest size. A coupling is the size of eQVzz/h, for the isotope's tabulated quadrupole moment Q (Stone, IAEA, INDC(NDS)-0833, 2021). A site's number counts its element's sites in the structure's order.", "The remaining notes are on the crystal's structure and ground state.", "r²SCAN can give a metal moments that are too large, or that the real one lacks, and can choose the wrong order."], "caution": "Some of these results are doubtful; see the notes after them.", "structure": {"cell": {"a": 7.028, "b": 7.025, "c": 9.96}, "sites": [["Ni", "4c", 0.2541, 0, -0.0008], ["Ni", "4d", 0, 0.2534, 0.2523], ["Ni", "4d", 0, 0.2539, 1], ["Co", "2a", 0, 0, 0.6307], ["Co", "4c", 0.251, 0, 0.2516], ["S", "2a", 0, 0, 0.3847], ["S", "2a", 0, 0, 0.8681], ["S", "2b", 0, 0.5, 0.3754], ["S", "2b", 0, 0.5, 0.8724], ["S", "8e", 0.2394, 0.2426, 0.6279]], "relaxed_in": "r²SCAN", "starting_structure": "a calculated one from the Materials Project"}, "values": {"sites": {"Ni1": {"Vzz_1e21_V_per_m2": -6.04, "asymmetry": 0.0, "isotope": "61Ni", "quadrupole_coupling_size_MHz": 23.6, "highest_NQR_line_MHz": 11.8}, "Ni2": {"Vzz_1e21_V_per_m2": -5.69, "asymmetry": 0.13, "isotope": "61Ni", "quadrupole_coupling_size_MHz": 22.3, "highest_NQR_line_MHz": 11.2}, "Ni3": {"Vzz_1e21_V_per_m2": -6.04, "asymmetry": 0.21, "isotope": "61Ni", "quadrupole_coupling_size_MHz": 23.7, "highest_NQR_line_MHz": 11.9}, "Co1": {"Vzz_1e21_V_per_m2": -0.64, "asymmetry": 0.56, "Vzz_axis": "at 66° to its shortest bond (to S)", "isotope": "59Co", "quadrupole_coupling_size_MHz": 6.51, "highest_NQR_line_MHz": 1.35}, "Co2": {"Vzz_1e21_V_per_m2": -6.05, "asymmetry": 0.1, "Vzz_axis": "towards a neighbouring S", "isotope": "59Co", "quadrupole_coupling_size_MHz": 61.4, "highest_NQR_line_MHz": 13.1}, "S1": {"Vzz_1e21_V_per_m2": 3.43, "asymmetry": 0.36, "isotope": "33S", "quadrupole_coupling_size_MHz": 5.75, "highest_NQR_line_MHz": 2.94}, "S2": {"Vzz_1e21_V_per_m2": -2.86, "asymmetry": 0.16, "isotope": "33S", "quadrupole_coupling_size_MHz": 4.79, "highest_NQR_line_MHz": 2.41}, "S3": {"Vzz_1e21_V_per_m2": -0.24, "asymmetry": 0.07, "isotope": "33S", "quadrupole_coupling_size_MHz": 0.402, "highest_NQR_line_MHz": 0.201}, "S4": {"Vzz_1e21_V_per_m2": -1.66, "asymmetry": 0.74, "isotope": "33S", "quadrupole_coupling_size_MHz": 2.79, "highest_NQR_line_MHz": 1.51}, "S5": {"Vzz_1e21_V_per_m2": -2.69, "asymmetry": 0.54, "isotope": "33S", "quadrupole_coupling_size_MHz": 4.52, "highest_NQR_line_MHz": 2.37}}}, "ground_state": {"method": "r²SCAN", "program": "our DFT code", "energy_above_hull_meV_per_atom": 22, "magnetic_order": "ferrimagnetic", "kind_of_order_is_decided_in_this_method": false}, "notes_on_the_results": {"notes": ["At Co1, a coarser mesh of k-points changes the gradient by 6%.", "By Löwdin's projections, Co1's d orbitals hold 7.76 electrons, and dxy + dx²−y² − (dxz + dyz)/2 − dz² is −0.02, with z along the axis of Vzz; Co2's d orbitals hold 7.84 electrons, and dxy + dx²−y² − (dxz + dyz)/2 − dz² is −0.17, with z along the axis of Vzz. These counts move charge from anions to cations, so they compare only between sites with like neighbours, and to about 0.03 electron. A positive imbalance makes Vzz more positive, but uneven p orbitals, which aren't counted, often outweigh it.", "The gradient at Ni1, Ni2 and Ni3 is less sure than the known error says. In our repeats of gradients over 0.3 × 10²¹ V/m² that passed our other checks, our DFT code's and VASP's sizes differed by over a quarter at 17 of 48 sites of Ni and 12 of 44 of Ir, against 4% of all others.", "At Ni1, Ni2, Ni3, S1, S2, S3, S4 and S5, a coarser mesh of k-points may change the gradient by up to a quarter, or by 0.04 × 10²¹ V/m² where it is small.", "The gradients are those of the magnetic state, whose order, uneven filling of the orbitals or slight distortion can give a site a gradient or an asymmetry that the structure's symmetry forbids. Where it makes a site's atoms differ, the largest is given. Vzz runs from −6.05 to −5.63 at Co2, from −6.04 to −5.54 at Ni1 and from −2.69 to −2.43 at S5. An NQR line leaves out the hyperfine field of that order, which would split it.", "The remaining notes are on the crystal's structure and ground state.", "The magnetic order is undecided, since most of the net moment is that of Co spins, alone or in chains or layers, on which the other spins' couplings largely cancel, and no order was obtained that differs only in that these alternate."]}, "run_times": {"this_property": ["Our DFT code, r²SCAN single point with electric field gradients, 2 runs (17 atoms, spin-polarised): 2.5 min (7×7×7 k-mesh) and 6.4 min (9×9×9 k-mesh) on 16 vCPUs (AMD EPYC).", "Our DFT code, r²SCAN single point (17 atoms, 7×7×7 k-mesh, spin-polarised): 3.7 min on 16 vCPUs (AMD EPYC).", "Together these used 3.4 vCPU-hours."]}}